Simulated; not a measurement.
{"formula": "Ba2Se3", "space_group": "I4_1md", "property": "spin–orbit splittings at the band edges", "method": {"name": "r²SCAN with spin–orbit coupling", "program": "dft", "known_error": "In our tests on 11 semiconductors with no atom heavier than tellurium, r²SCAN's split-off energies were typically 5% under the measured ones (in Carrier and Wei, arXiv:cond-mat/0403409), while its gaps are usually too narrow, and its spin splittings have had only one test against measurement (Sakano et al., arXiv:1205.3005)."}, "notes": ["The bands, and so the gap, were made self-consistent with spin–orbit coupling, with no atom moved.", "Coordinates of k are in the reciprocal axes of the conventional cell."], "caution": "The crystal's structure or ground state is in some doubt; see the notes after the results.", "values": {"r²SCAN_gap_without_the_coupling_eV": 0.97, "r²SCAN_gap_with_the_coupling_eV": 0.96, "valence_top_at": "near k = (0.54, 0, 0)", "conduction_bottom_at": "near k = (0.49, 0, 0)", "valence_spin_splitting_meV": 6, "conduction_spin_splitting_meV": 7}, "structure": {"cell": {"a": 6.135, "c": 16.841}, "sites": [["Ba", "4a", 0, 0, 0], ["Ba", "4a", 0, 0, 0.3967], ["Se", "4a", 0, 0, 0.1961], ["Se", "8b", 0, 0.3045, 0.8318]], "relaxed_in": "r²SCAN+rVV10", "starting_structure": "a calculated one from the Alexandria database"}, "ground_state": {"method": "r²SCAN+rVV10", "program": "dft", "energy_above_hull_meV_per_atom": 48, "magnetic_order": "none"}, "notes_on_the_results": {"notes": ["Without the coupling, neither edge is a threefold level that lies clear of the other bands, so no split-off energy is given.", "Spins at the valence edge: the band's two branches lie 5.7 meV apart. The edge lies 0.191 Å⁻¹ from the zone-boundary point k = (0.5, 0, 0.5), where time reversal makes them meet, and 7.8 meV higher than the band there. That is more than the splitting, so the edge has been moved by something else, and no linear coefficient describes it.", "Spins at the conduction edge: the band's two branches lie 6.7 meV apart. The edge lies 0.187 Å⁻¹ from the zone-boundary point k = (0.5, 0, 0.5), where time reversal makes them meet, and 15 meV lower than the band there. That is more than the splitting, so the edge has been moved by something else, and no linear coefficient describes it. Close to that point the band's branches part by 2αk, with α of 0.10 eV Å along [0 1 0], 0.08 roughly along [1 0 0], and next to nothing at right angles to both, which doesn't count as the edge's.", "The remaining notes are on the crystal's structure and ground state.", "At its size, the gap in r²SCAN+rVV10 is typically 20 to 40% too narrow, by our tests, and can be under half the real one."]}, "run_times": {"this_property": ["r²SCAN single point, 2 runs (10 atoms): 10 s (32 k-points) and 14 s (147 k-points) on 4 vCPUs (AMD EPYC).", "r²SCAN single point with band energies, 2 runs (10 atoms, 32 k-points): 20 s (bands at 41 k-points) and 27 s (bands at 47 k-points) on 4 vCPUs (AMD EPYC).", "r²SCAN+SOC single point with band energies (10 atoms, 32 k-points, with a search for the band edges over many further k-points): 42 s on 16 vCPUs (AMD EPYC).", "Together these used 16 vCPU-minutes."]}}